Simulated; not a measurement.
{"property": "core-level binding energies and their shifts (XPS)", "surface": "bare wurtzite ZnO(10-10)", "species": "What this step leaves on the surface.", "step": "Dissociative adsorption, on bare wurtzite ZnO(10-10): Zr(NMe₂)₄ dissociates at its bond to NMe₂", "equation": "Zr(NMe₂)₄ → Zr(NMe₂)₃* + NMe₂*", "notation": "A star marks what is bound to the surface. NMe₂ is dimethylamido.", "molecules": ["Zr(NMe₂)₄, tetrakis(dimethylamido)zirconium (TDMAZ)"], "structure_from": "r²SCAN+rVV10 in our DFT code relaxed it, after a search with a learned potential. In that functional the step's energy is -4.45 eV, where a negative one is downhill. That doesn't show that the step occurs, and the product may have lower forms.", "series": ["Core levels after a step on several surfaces: Zr(NMe₂)₄ dissociates at its bond to NMe₂, changing the surface", "Core levels after a step on bare wurtzite ZnO(10-10): M(NMe₂)₄ dissociates at its bond to NMe₂, changing the central atom M", "Core levels after a step on bare wurtzite ZnO(10-10): ZrL₄ dissociates at its bond to L, changing the ligand L", "Core levels after a step on bare wurtzite ZnO(10-10): a precursor of Zr dissociates at its bond to NMe₂, changing the rest of the precursor"], "slab": "The slab was cut from the bulk crystal, with 4 bilayers, of which the lowest 2 are held. Its back is bare and relaxed. Here its cell has 64 Zn, 64 O, Zr, 8 C, 4 N and 24 H in all, on 1.34 nm², which makes 0.75 of the added species per nm².", "definition": "A binding energy is the energy that takes one electron out of that atom's core shell, with the other electrons relaxed and the nuclei held, as in the main line of an X-ray photoelectron spectrum (XPS). It counts from the clean face's vacuum level, with the substrate's own lines held where they are on the clean face, as spectra are aligned in practice. A measured spectrum counts from the sample's Fermi level, and so lies several eV lower, so it's the distances between the lines here, the substrate's included, that compare with one. A shift is this line less the other, so that a positive one is a higher binding energy. Its initial-state part is the change in the depth of the shell's Kohn–Sham level without a hole, and its final-state part is the rest, which is negative where the hole is better screened. Satellites, multiplets and vibrations are left out.", "method": "Plane-wave PAW DFT in VASP 6.6.1, in r²SCAN, HSE06 and PBEsol, all on that one structure, with a cutoff of 450 eV, real-space projectors, Gaussian smearing of 0.05 eV, the Γ point, and the Coulomb kernel cut off across the vacuum. The PAW files are Zn, O, Zr_sv, C, N_GW and H. Each energy is the difference of two self-consistent total energies, with and without the hole (ΔSCF). The hole is spherical and has no spin, and the rest of the core is frozen. The runs have no spin. The electron leaves the slab. Our own classical correction turns the thin slab, with a hole in every cell, into a thick solid with one hole. It treats the hole as a charge in a layered dielectric (after Komsa and Pasquarello, Phys. Rev. Lett. 110, 095505, 2013), whose permittivity is the slab's own answer to a field in r²SCAN. With a hole the bands' fillings are held, with few or no empty bands, so VASP's warnings of too few bands and of their order are expected. The energy is minimised until a step gains under 3 meV, or for at most 16 steps (twice, if those still gain over 30), in PBEsol from the ground state's orbitals, and then in each other functional from the last one's. That aims at the state which grows out of the ground state, though where the hole pulls an empty level down, electrons can drift into it. Charges are Bader's, from critic2, and count the hole's own. They're only a rough guide to a shift, since a hole makes its atom's basin swell, and the border between two atoms of one element moves easily. So a species' gain of Bader electrons overstates what the hole draws from the slab, most of all where its atom is bonded to the surface. A bond here is a distance within about 0.4 Å of the sum of two covalent radii.", "scale": "The calculation gives only differences, so each functional is made to match one measured line of each element, which no shift depends on: Zr 3d5/2 at 178.8 eV from the Fermi level in zirconium (as given by the X-Ray Data Booklet), with HSE06 made to match r²SCAN on ZrCl4 gas instead; N 1s at 405.52 eV in NH3 gas (as given by Jana and Herbert, 2023); C 1s at 290.84 eV in CH4 gas (as given by Wang and Chong, 2025); Zn 2p3/2 at 1021.8 eV from the Fermi level in zinc (as given by the X-Ray Data Booklet), with HSE06 made to match r²SCAN on ZnMe2 gas instead; O 1s at 539.9 eV in H2O gas (as given by Ozaki et al., 2016). ", "known_errors": "Our lab check was on OH, water and small molecules on oxides, half of them on TiO₂. r²SCAN missed 14 measured shifts between two lines of one element in one sample by 0.30 eV on average, or 11% of their mean size (HSE06 by 0.31 eV and PBEsol by 0.29 eV), and by 1.1 at most, and had the right sign in 14 of the 14 of 0.2 eV or more. It missed 4 distances between lines of unlike elements by 0.34 eV on average, or 0.16% (HSE06 by 0.26 eV and PBEsol by 0.53 eV), and by 0.5 at most. That met our own marks. It had no case like this one, with such a species on this sort of substrate, so these values' errors may be larger. A transition metal's own line in a compound is less sure: r²SCAN missed 6 measured shifts of Ti, Cr, Fe and Co between gases by 0.45 eV on average, or 18% (HSE06 by 0.30 eV). The scale of Zr and Zn is set in a metallic crystal, and carries over to other materials less well. On such scales r²SCAN's binding energies of gases were off from measurements by -0.1 to +0.1 eV for Sn, -1.2 to -0.3 eV for Ti, -1.1 to -0.3 eV for Cr, +0.3 to +0.4 eV for Fe and +0.2 to +0.9 eV for Co (at most 0.3%), and no other element was tested. A distance between such a line and another element's has that error too, and shifts between like compounds should be surer. On the molecules by which we chose the PAW files, r²SCAN's shifts differed on average from those of all-electron PySCF, whose whole core relaxes, by 0.05 eV for Zr (2%; 4 molecules; 0.05 eV in the final-state part alone), 0.04 eV for N (1%; 8 molecules; 0.02 eV in the final-state part alone), 0.05 eV for C (1%; 10 molecules; 0.03 eV in the final-state part alone), 0.14 eV for Zn (6%; 3 molecules; 0.29 eV in the final-state part alone) and 0.03 eV for O (2%; 8 molecules; 0.05 eV in the final-state part alone). In tests on a few insulators and semiconductors, a line moved by 0.03 eV on average and 0.16 at most with the holes twice as far apart, at the same coverage (21 holes, in PBEsol); by 0.03 eV on average and 0.10 at most with a thicker slab (9 holes, in PBEsol); by 0.01 eV on average and 0.08 at most with a finer k-mesh (15 holes, in PBEsol); by 0.03 eV on average and 0.13 at most with a cutoff of 600 eV and exact projectors (9 holes, in r²SCAN). Between our thin slabs of one compound, the distance of the substrate's own lines from each other varies by up to about 0.4 eV (0.7 in SrTiO₃). No shift of a surface species from a free molecule was checked against measurements, and such a one also has the error of the face's vacuum level. The lines are for this coverage, and include the field of the species in the other cells. In three PBEsol tests outside metals, a quarter of the coverage moved a line by 0.14 to 0.37 eV, or 14 to 27% of the species' change to the vacuum level. A line also depends on its structure: bonds 0.02 Å shorter moved one molecule's Hf 4f by 0.22 eV.", "substrate": {"about": "Its own lines are of a hole on one atom near the clean slab's middle, which is only 5 Å under its outermost atoms, moved by their initial-state shifts to the mean of that element's atoms there.", "binding_energy_eV": {"Zn 2p3/2": {"r²SCAN": 1026.1, "HSE06": 1026.16, "PBEsol": 1026.03}, "O 1s": {"r²SCAN": 535.47, "HSE06": 535.37, "PBEsol": 535.62}}, "electronic_permittivity_in_the_slab's_middle_in_r²SCAN": 4.6, "change_of_the_vacuum_level_from_the_clean_face's_in_r²SCAN_eV": -1.11}, "lines": [{"line": "Zr 3d5/2", "atom": "Zr1", "which_is": "Zr in C6H18N3Zr, bonded to 3 N, and to 2 O of the surface", "atoms_like_it_with_itself": 1, "bond_lengths_ang": {"N": [2.07, 2.25, 2.25], "surface O": [2.05, 2.11]}, "height_over_the_clean_face's_outermost_heavy_atom_ang": 1.6, "binding_energy_eV": {"r²SCAN": 186.55, "HSE06": 186.63, "PBEsol": 186.21}, "shifts": [{"from": "free Zr(NMe2)4's Zr bonded to 4 N", "eV": {"r²SCAN": 1.34, "HSE06": 1.41, "PBEsol": 1.27}, "initial-state_part_in_r²SCAN_eV": 2.38, "final-state_part_in_r²SCAN_eV": -1.04}], "in_r²SCAN": {"bader_charge_without_and_with_the_hole_e": [2.44, 2.35], "species'_gain_of_bader_electrons_with_the_hole": 0.45, "correction_for_the_hole's_images_already_included_eV": 2.76}}, {"line": "N 1s", "atom": "N2", "which_is": "N in C2H6N, bonded to 2 C, and to 2 Zn of the surface", "atoms_like_it_with_itself": 1, "bond_lengths_ang": {"C": [1.46, 1.47], "surface Zn": [2.05, 2.07]}, "height_over_the_clean_face's_outermost_heavy_atom_ang": 1.6, "binding_energy_eV": {"r²SCAN": 403.13, "HSE06": 403.14, "PBEsol": 403.35}, "shifts": [{"from": "free Zr(NMe2)4's N bonded to 2 C and Zr", "eV": {"r²SCAN": 0.29, "HSE06": 0.27, "PBEsol": 0.34}, "initial-state_part_in_r²SCAN_eV": 1.56, "final-state_part_in_r²SCAN_eV": -1.27}], "in_r²SCAN": {"bader_charge_without_and_with_the_hole_e": [-1.23, -1.18], "species'_gain_of_bader_electrons_with_the_hole": 0.35, "correction_for_the_hole's_images_already_included_eV": 2.69}}, {"line": "C 1s", "atom": "C3", "which_is": "C in C2H6N, bonded to 3 H and N", "atoms_like_it_with_itself": 2, "bond_lengths_ang": {"H": [1.09, 1.1, 1.1], "N": [1.47]}, "height_over_the_clean_face's_outermost_heavy_atom_ang": 2.3, "binding_energy_eV": {"r²SCAN": 290.21, "HSE06": 290.22, "PBEsol": 290.2}, "shifts": [{"from": "free Zr(NMe2)4's C bonded to 3 H and N (the mean of 8 such atoms, at 290.89 eV in r²SCAN, which lie from 290.81 to 290.98)", "eV": {"r²SCAN": -0.68, "HSE06": -0.7, "PBEsol": -0.67}, "initial-state_part_in_r²SCAN_eV": 0.44, "final-state_part_in_r²SCAN_eV": -1.12}], "in_r²SCAN": {"bader_charge_without_and_with_the_hole_e": [0.33, -0.75], "species'_gain_of_bader_electrons_with_the_hole": 0.2, "range_of_the_like_atoms'_initial-state_shifts_from_this_one_eV": [0.0, 0.14], "correction_for_the_hole's_images_already_included_eV": 2.77}}, {"line": "N 1s", "atom": "N4", "which_is": "N in C6H18N3Zr, bonded to 2 C and Zr, and to Zn of the surface", "atoms_like_it_with_itself": 2, "bond_lengths_ang": {"C": [1.47, 1.47], "Zr": [2.25], "surface Zn": [2.03]}, "height_over_the_clean_face's_outermost_heavy_atom_ang": 1.8, "binding_energy_eV": {"r²SCAN": 403.73, "HSE06": 403.83, "PBEsol": 403.87}, "shifts": [{"from": "free Zr(NMe2)4's N bonded to 2 C and Zr", "eV": {"r²SCAN": 0.89, "HSE06": 0.95, "PBEsol": 0.85}, "initial-state_part_in_r²SCAN_eV": 1.95, "final-state_part_in_r²SCAN_eV": -1.06}], "in_r²SCAN": {"bader_charge_without_and_with_the_hole_e": [-1.25, -1.2], "species'_gain_of_bader_electrons_with_the_hole": 0.26, "range_of_the_like_atoms'_initial-state_shifts_from_this_one_eV": [0.0, 0.05], "correction_for_the_hole's_images_already_included_eV": 2.75}}, {"line": "N 1s", "atom": "N5", "which_is": "N in C6H18N3Zr, bonded to 2 C and Zr", "atoms_like_it_with_itself": 1, "bond_lengths_ang": {"C": [1.44, 1.45], "Zr": [2.07]}, "height_over_the_clean_face's_outermost_heavy_atom_ang": 3.5, "binding_energy_eV": {"r²SCAN": 403.22, "HSE06": 403.29, "PBEsol": 403.38}, "shifts": [{"from": "free Zr(NMe2)4's N bonded to 2 C and Zr", "eV": {"r²SCAN": 0.38, "HSE06": 0.42, "PBEsol": 0.36}, "initial-state_part_in_r²SCAN_eV": 1.39, "final-state_part_in_r²SCAN_eV": -1.01}], "in_r²SCAN": {"bader_charge_without_and_with_the_hole_e": [-1.3, -1.21], "species'_gain_of_bader_electrons_with_the_hole": 0.26, "correction_for_the_hole's_images_already_included_eV": 2.91}}, {"line": "C 1s", "atom": "C6", "which_is": "C in C6H18N3Zr, bonded to 3 H and N", "atoms_like_it_with_itself": 6, "bond_lengths_ang": {"H": [1.09, 1.1, 1.1], "N": [1.44]}, "height_over_the_clean_face's_outermost_heavy_atom_ang": 4.8, "binding_energy_eV": {"r²SCAN": 291.24, "HSE06": 291.29, "PBEsol": 291.19}, "shifts": [{"from": "free Zr(NMe2)4's C bonded to 3 H and N (the mean of 8 such atoms, at 290.89 eV in r²SCAN, which lie from 290.81 to 290.98)", "eV": {"r²SCAN": 0.35, "HSE06": 0.37, "PBEsol": 0.32}, "initial-state_part_in_r²SCAN_eV": 1.26, "final-state_part_in_r²SCAN_eV": -0.91}], "in_r²SCAN": {"bader_charge_without_and_with_the_hole_e": [0.34, -0.72], "species'_gain_of_bader_electrons_with_the_hole": 0.23, "range_of_the_like_atoms'_initial-state_shifts_from_this_one_eV": [-0.07, 0.15], "correction_for_the_hole's_images_already_included_eV": 3.1}}, {"line": "Zn 2p3/2", "atom": "Zn7", "which_is": "surface Zn bonded to 3 O, and to N of the species", "atoms_like_it_with_itself": 2, "bond_lengths_ang": {"O": [1.93, 2.01, 2.02], "species N": [2.07]}, "height_over_the_clean_face's_outermost_heavy_atom_ang": 0.1, "binding_energy_eV": {"r²SCAN": 1026.07, "HSE06": 1026.13, "PBEsol": 1026.01}, "shifts": [{"from": "the substrate's own line", "eV": {"r²SCAN": -0.03, "HSE06": -0.03, "PBEsol": -0.02}, "initial-state_part_in_r²SCAN_eV": 0.0, "final-state_part_in_r²SCAN_eV": -0.03}], "in_r²SCAN": {"bader_charge_without_and_with_the_hole_e": [1.24, 1.79], "range_of_the_like_atoms'_initial-state_shifts_from_this_one_eV": [0.0, 0.08], "correction_for_the_hole's_images_already_included_eV": 2.56}}, {"line": "Zn 2p3/2", "atom": "Zn8", "which_is": "surface Zn bonded to 3 O, and to N of the species", "atoms_like_it_with_itself": 2, "bond_lengths_ang": {"O": [1.94, 1.95, 2.05], "species N": [2.04]}, "height_over_the_clean_face's_outermost_heavy_atom_ang": 0.0, "binding_energy_eV": {"r²SCAN": 1026.64, "HSE06": 1026.73, "PBEsol": 1026.53}, "shifts": [{"from": "the substrate's own line", "eV": {"r²SCAN": 0.54, "HSE06": 0.57, "PBEsol": 0.5}, "initial-state_part_in_r²SCAN_eV": 0.63, "final-state_part_in_r²SCAN_eV": -0.09}], "in_r²SCAN": {"bader_charge_without_and_with_the_hole_e": [1.24, 1.8], "range_of_the_like_atoms'_initial-state_shifts_from_this_one_eV": [0.0, 0.17], "correction_for_the_hole's_images_already_included_eV": 2.59}}, {"line": "O 1s", "atom": "O9", "which_is": "surface O bonded to 3 Zn, and to Zr of the species", "atoms_like_it_with_itself": 1, "bond_lengths_ang": {"Zn": [1.98, 2.0, 2.05], "species Zr": [2.11]}, "height_over_the_clean_face's_outermost_heavy_atom_ang": -0.1, "binding_energy_eV": {"r²SCAN": 535.45, "HSE06": 535.41, "PBEsol": 535.57}, "shifts": [{"from": "the substrate's own line", "eV": {"r²SCAN": -0.02, "HSE06": 0.03, "PBEsol": -0.05}, "initial-state_part_in_r²SCAN_eV": -0.04, "final-state_part_in_r²SCAN_eV": 0.02}], "in_r²SCAN": {"bader_charge_without_and_with_the_hole_e": [-1.29, -0.82], "correction_for_the_hole's_images_already_included_eV": 2.61}}, {"line": "O 1s", "atom": "O10", "which_is": "surface O bonded to 3 Zn, and to Zr of the species", "atoms_like_it_with_itself": 1, "bond_lengths_ang": {"Zn": [2.06, 2.14, 2.21], "species Zr": [2.05]}, "height_over_the_clean_face's_outermost_heavy_atom_ang": 0.3, "binding_energy_eV": {"r²SCAN": 535.72, "HSE06": 535.71, "PBEsol": 535.81}, "shifts": [{"from": "the substrate's own line", "eV": {"r²SCAN": 0.25, "HSE06": 0.34, "PBEsol": 0.2}, "initial-state_part_in_r²SCAN_eV": 0.47, "final-state_part_in_r²SCAN_eV": -0.22}], "in_r²SCAN": {"bader_charge_without_and_with_the_hole_e": [-1.29, -0.82], "correction_for_the_hole's_images_already_included_eV": 2.61}}], "agreement_of_the_functionals": {"shifts_whose_sign_they_agree_on": 8, "shifts_whose_sign_they_disagree_on": 0, "other_shifts_within_0.1_eV_of_zero_in_one_or_more": 2, "their_mean_span": "0.07 eV, or 16% of the shifts' mean size"}, "clean_face's_top_atoms'_binding_energies_in_r²SCAN_eV": ["O bonded to 3 Zn, 0.0 Å deep: 534.74", "Zn bonded to 3 O, 0.3 Å deep: 1026.92", "Zn bonded to 4 O, 0.8 Å deep: 1025.75", "O bonded to 4 Zn, 1.0 Å deep: 535.83"], "structure": {"about": "In Å, with z along the outward normal. The atoms with lines are numbered, and the rest of the species and the slab's nearest atoms follow.", "cell_ang": [[12.903, 0.0, 0.0], [0.0, 10.392, 0.0], [0.0, 0.0, 25.0]], "atoms": ["Zr1 0.00 0.00 0.00", "N2 3.47 -2.63 0.02", "C3 3.50 -3.91 0.74", "N4 -1.03 2.00 0.20", "N5 0.66 0.11 1.96", "C6 0.24 -0.28 3.28", "Zn7 4.88 -2.29 -1.46", "Zn8 -1.32 -2.27 -1.58", "O9 -1.31 -0.22 -1.63", "O10 1.57 -0.26 -1.30", "C 3.55 -1.56 1.01", "H 2.68 -1.58 1.69", "H 4.45 -1.67 1.63", "H 3.60 -0.59 0.52", "H 4.44 -4.01 1.30", "H 3.41 -4.75 0.07", "H 2.68 -3.96 1.48", "C 1.83 0.96 2.02", "H 0.04 0.59 3.92", "H -0.68 -0.88 3.23", "H 1.00 -0.88 3.79", "H 2.16 1.26 1.01", "H 2.69 0.45 2.47", "H 1.65 1.89 2.58", "C -0.40 3.02 1.05", "C -2.31 1.63 0.82", "H 0.59 3.28 0.68", "H -0.31 2.68 2.09", "H -0.99 3.95 1.03", "H -2.88 0.95 0.17", "H -2.17 1.14 1.80", "H -2.93 2.52 1.00", "C -0.16 -3.00 1.05", "N -0.99 -1.98 0.41", "C -2.34 -1.99 1.00", "H 0.87 -2.95 0.66", "H -0.10 -2.86 2.14", "H -0.54 -4.00 0.84", "H -3.00 -1.28 0.49", "H -2.79 -2.99 0.91", "H -2.32 -1.74 2.07", "O 4.98 -0.37 -1.56", "O -2.94 -2.91 -2.44", "O 0.36 -2.85 -2.40", "Zn -3.05 0.30 -2.43", "Zn 0.24 0.34 -2.76", "O 3.43 -2.93 -2.70", "O 6.57 -2.91 -2.38", "Zn -1.35 2.93 -1.57", "Zn 2.04 -2.41 -1.42", "Zn 3.38 0.21 -2.35", "O 1.86 4.94 -1.59", "O 5.03 -5.58 -1.61", "Zn 3.47 -4.86 -2.49", "O 8.30 -0.35 -1.54", "O -1.36 4.84 -1.58", "Zn 1.83 3.15 -1.99", "O -2.98 2.27 -2.50", "Zn 8.27 -2.19 -1.89", "O 0.26 2.26 -2.59", "Zn 0.21 5.54 -2.37", "Zn 6.62 0.20 -2.33", "Zn 0.27 -2.40 -4.33", "O -3.01 -0.35 -4.32", "Zn -2.97 5.47 -2.38"]}, "run_times": ["the ground state of a slab in VASP, in PBEsol and then r²SCAN and then HSE06, with its answer to a field (165 atoms): 3,737 s on 16 vCPUs (AMD EPYC).", "a core hole of a slab in VASP, in PBEsol and then r²SCAN and then HSE06, 10 runs (165 atoms): 2,091 to 3,980 s each on 16 vCPUs (AMD EPYC, Intel Xeon)."]}